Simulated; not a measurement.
{"formula": "La4CNCl2", "space_group": "P2/m", "property": "plasma frequency and Fermi velocity", "method": {"name": "r²SCAN", "program": "The DFT code and BoltzTraP2 26.3.1", "known_error": "In our tests on 28 metals, its plasma frequencies missed the measured ones by 13% in the median and were mostly too high, most of all in the magnets Fe and FeSn, at 1.7 and 2.6 times the measured."}, "notes": ["BoltzTraP2 interpolated the bands from 2256 irreducible k-points. The sums over the Fermi surface are at 300 K, without spin–orbit coupling. The plasma frequency is Drude's, unscreened. All electrons are taken to have one mean free path λ, which isn't calculated. Correlations that make electrons heavier are left out."], "values": {"plasma_frequency_eV": 2.96, "rms_fermi_velocity_1e5_m_per_s": 4.86, "resistivity_times_mean_free_path_1e-16_ohm_m2": 29.6, "lowest_plasma_frequency_eV": 1.04, "highest_plasma_frequency_eV": 3.77, "resistivity_times_mean_free_path_along_best_axis_1e-16_ohm_m2": 19.1, "resistivity_times_mean_free_path_along_worst_axis_1e-16_ohm_m2": 197}, "structure": {"cell": {"a": 6.573, "b": 3.809, "c": 7.612, "beta": 106.83}, "sites": [["La", "2m", 0.273, 0, 0.8101], ["La", "2n", 0.2352, 0.5, 0.1923], ["C", "1a", 0, 0, 0], ["N", "1e", 0.5, 0.5, 0], ["Cl", "1f", 0, 0.5, 0.5], ["Cl", "1g", 0.5, 0, 0.5]], "relaxed_in": "r²SCAN", "starting_structure": "a calculated one from the Alexandria database"}, "ground_state": {"method": "r²SCAN", "program": "dft", "energy_above_hull_meV_per_atom": 0, "magnetic_order": "none"}, "notes_on_the_results": {"notes": ["The plasma frequency is 3.77 eV along a, 3.32 along b and 1.04 normal to the ab plane, with a root mean square of 2.96. On their own k-mesh, these sums have 0.32 states per eV and atom at the Fermi level.", "The resistivity times λ is 19.1 × 10⁻¹⁶ Ω m² along a, 22.7 along b and 197 normal to the ab plane, with a harmonic mean of 29.6."]}, "run_times": {"this_property": ["r²SCAN single point with band energies, 7 runs (8 atoms, 240 k-points): from 8 s (bands at 314 k-points) to 26 s (bands at 2,256 k-points) on 16 vCPUs, summing to 91 s.", "BoltzTraP2, band interpolation and Boltzmann transport, 4 runs (8 atoms, 4 bands): from 3 s (314 irreducible k-points) to 24 s (2,256 irreducible k-points) on 4 vCPUs (AMD EPYC), summing to 38 s.", "Together these used 27 vCPU-minutes."]}}